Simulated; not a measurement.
{"formula": "LaCoSb2", "space_group": "P4/nmm", "property": "Mössbauer parameters", "of": {"nucleus": "121Sb"}, "method": {"name": "r²SCAN", "program": "dft", "known_error": "In our tests its isomer shifts missed 16 measured ones by 0.5 mm/s on average, and its quadrupole couplings missed 83 measured ones of various elements, three of them Sb's, by 10% in the median."}, "notes": ["The parameters are for atoms at rest. Velocities are for the γ ray of 37.13 keV. The coupling is eQVzz, for the ground level's tabulated quadrupole moment Q of −543 mb (Stone, IAEA, INDC(NDS)-0833, 2021). A site's number counts its element's sites in the structure's order.", "The hyperfine field rests on the calculated magnetic order, leaves out its orbital and dipolar parts, and isn't given as a value. At Sb in Pd₂MnSb it was 15% too large (Phys. Rev. C 13, OSTI 7362589).", "The isomer shift is against InSb, from the density at the nucleus by a straight line that is fitted to the measured shifts of 16 sites. In our tests that line put InSb itself at +0.47 mm/s, and not at zero. How well it ranks similar crystals hasn't been tested.", "Spin–orbit coupling is left out, which can move the gradients at and beside Sb. In our tests it moved some heavy elements' by next to nothing, and Bi's in Bi₂Se₃ by over half.", "The gradients are those of the magnetic state, whose order, uneven filling of the orbitals or slight distortion can give a site a gradient or an asymmetry that the structure's symmetry forbids.", "Where the asymmetry is near 1, the signs and Vzz's axis say little.", "A range runs over a site's atoms, which the magnetic state makes differ.", "The remaining notes are on the crystal's structure and ground state.", "r²SCAN puts the magnetic metals Cr, Fe and Co too low in energy beside many of their compounds, so one that has been made can seem unstable, most of all where that element is among its competing phases.", "r²SCAN can give a metal moments that are too large, or that the real one lacks, and can choose the wrong order."], "caution": "The crystal's structure or ground state is in some doubt; see the notes after the results.", "values": {"sites": {"Sb1": {"isomer_shift_mm_per_s": -1.26, "quadrupole_coupling_mm_per_s": 17.29, "Vzz_1e21_V_per_m2": -39.4, "asymmetry": 0.01, "Vzz_axis": "along c", "contact_hyperfine_field_T": null}, "Sb2": {"isomer_shift_mm_per_s": {"from": 1.55, "to": 1.61}, "quadrupole_coupling_mm_per_s": {"from": -1.69, "to": -1.44}, "Vzz_1e21_V_per_m2": {"from": 3.29, "to": 3.86}, "asymmetry": {"from": 0.15, "to": 0.93}, "Vzz_axis": "along c", "contact_hyperfine_field_T": null}}, "mean_isomer_shift_mm_per_s": 0.16}, "structure": {"origin_choice": 2, "cell": {"a": 4.429, "c": 10.108}, "sites": [["La", "2c", 0.25, 0.25, 0.2398], ["Co", "2a", 0.75, 0.25, 0], ["Sb", "2b", 0.75, 0.25, 0.5], ["Sb", "2c", 0.25, 0.25, 0.8726]], "relaxed_in": "r²SCAN", "starting_structure": "a calculated one from the Materials Project"}, "ground_state": {"method": "r²SCAN", "program": "dft", "energy_above_hull_meV_per_atom": 85, "magnetic_order": "antiferromagnetic"}, "notes_on_the_results": {"notes": ["At Sb1 the calculation gives a contact hyperfine field of size 2.5 T.", "At Sb2 the calculation gives a contact hyperfine field of size 0.0 to 5.4 T.", "By Löwdin's projections, Sb1's valence shell holds 1.69 s and 3.40 p electrons, of which the p orbital along the axis of Vzz holds 1.40 electrons, and the two across it 1.00 each on average; Sb2's valence shell holds 1.55 s and 3.74 p electrons, of which the p orbital along the axis of Vzz holds 1.24 electrons, and the two across it 1.25 each on average. These counts move charge from anions to cations, so they compare only between sites with like neighbours, and to about 0.03 electron. In our tests such counts followed large changes of a gradient, but not always those of about 10%. In a few test crystals an s electron was worth about −19 mm/s of shift, and a p electron +1.", "The remaining notes are on the crystal's structure and ground state.", "In its magnetic order, a distortion strains the crystal by up to 0.3% and shifts atoms by up to 0.05 Å, which is averaged out in the structure that is given."]}, "run_times": {"this_property": ["r²SCAN single point with electric field gradients, 2 runs (32 atoms, spin-polarised): 95 s (72 k-points) and 2.0 min (144 k-points) on 16 vCPUs (AMD EPYC).", "r²SCAN single point (32 atoms, 128 k-points, spin-polarised): 2.9 min on 16 vCPUs (AMD EPYC).", "Together these used 1.7 vCPU-hours."]}}